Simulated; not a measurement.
{"formula": "U2N2S", "space_group": "P-3m1", "property": "band gap", "method": {"name": "HSE06, without phonons or spin–orbit coupling", "program": "dft", "known_error": "We have no test on such magnets, and in our tests on four magnetic dioxides of actinides HSE06 missed the measured gap by 0.3 eV on average."}, "notes": ["Whether the gap is direct is judged in the zone of the magnetic cell, which is twice as large as the crystal's primitive cell and folds its bands.", "HSE06 with spin–orbit coupling isn't set up here for magnets.", "Spin–orbit coupling, which is left out, splits a partly filled f shell, and may change this gap markedly.", "The remaining notes are on the crystal's structure and ground state.", "A partly filled 5f shell has several states in r²SCAN, and a calculation can end in one that is up to 0.1 eV per atom above the lowest, with another gap and another ranking of the magnetic orders. In our tests, r²SCAN's volumes for metals with moments on uranium ran from 4% too small to 7% too large. In our tests against measurement, r²SCAN bound U₂N₃ too strongly, by 0.12 to 0.15 eV per atom, though it had UN's formation energy right.", "DFT can miss strong correlation in the 5f bands of uranium, so the real states at the Fermi level may be quite different.", "r²SCAN can give a metal moments that are too large, or that the real one lacks, and can choose the wrong order."], "caution": "Some of these results are doubtful; see the notes after them.", "structure": {"cell": {"a": 3.812, "c": 6.742}, "sites": [["U", "2d", "1/3", "2/3", 0.2879], ["N", "2d", "1/3", "2/3", 0.6306], ["S", "1a", 0, 0, 0]], "relaxed_in": "r²SCAN", "starting_structure": "a calculated one from the Materials Project"}, "values": {"band_gap_eV": 1.07, "gap_type": "indirect", "least_direct_gap_eV": 1.11, "band_gap_with_spin_orbit_eV": null}, "ground_state": {"method": "r²SCAN", "program": "dft", "energy_above_hull_meV_per_atom": 0, "band_gap_eV": 0.0, "band_gap_with_spin_orbit_eV": 0.0, "magnetic_order": "antiferromagnetic"}, "notes_on_the_results": {"notes": ["HSE06's state is the lower of two that were found with the d or f orbitals filled differently, by 127 meV per atom.", "The structure was relaxed as a metal's, since r²SCAN leaves it no gap.", "The remaining notes are on the crystal's structure and ground state.", "The ground state's moments on uranium are the spins alone, without the orbital moments that spin–orbit coupling brings. The real moments on uranium, and their order, may be quite different, and in many such metals they vanish."]}, "run_times": {"this_property": ["HSE06 single point with band energies, 2 runs (10 atoms, 98 k-points, bands at 9 k-points, spin-polarised): 4.2 to 10 min each on 16 vCPUs (AMD EPYC).", "PBEsol+U single point, 4 runs (10 atoms, 36 k-points, spin-polarised): 8 to 92 s each on 4 vCPUs (AMD EPYC), summing to 3.5 min.", "PBEsol+U search for the lowest filling of the orbitals (10 atoms, 36 k-points, spin-polarised, light settings): 5.6 min on 4 vCPUs (AMD EPYC).", "Together these used 4.4 vCPU-hours."]}}